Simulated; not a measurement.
{"formula": "KMnP4O12", "space_group": "C2/m", "property": "magnetic ground state among collinear orders", "method": {"name": "r²SCAN+U (U = 1.7 eV on Mn)", "program": "dft", "known_error": "On oxides and halides with a U in our tests, it told rightly whether a magnet has a net moment or is an antiferromagnet in 158 of 184, missed measured ordered moments by 0.3 μB on average, and gave an order to 10 of 11 that really have none. Its competing phases and elements may have used any of our builds. Put on one zero, their energies agreed within 0.13 meV per atom in nine of ten, but about one magnetic run in fifty ended in another state."}, "notes": ["The moments are spins alone, and a site's is that within a sphere whose radius is about 0.4 of its atom's shortest bond.", "A label such as O7 counts that element's sites, in the structure's order.", "In our tests on oxides, the gap in r²SCAN with a U missed measured ones by 0.5 eV on average, and was about as often too wide as too narrow."], "caution": "Some of these results are doubtful; see the notes after them.", "structure": {"cell": {"a": 16.598, "b": 12.298, "c": 5.267, "beta": 101.58}, "sites": [["K", "4i", 0.0964, 0, 0.7293], ["Mn", "4e", 0.25, 0.25, 0], ["P", "8j", 0.0763, 0.2211, 0.1735], ["P", "8j", 0.1875, 0.3807, 0.4854], ["O", "4g", 0, 0.2843, 0], ["O", "4i", 0.3481, 0, 0.5778], ["O", "8j", 0.0499, 0.1224, 0.2896], ["O", "8j", 0.106, 0.3132, 0.3858], ["O", "8j", 0.14, 0.2075, 0.0058], ["O", "8j", 0.2093, 0.3714, 0.7757], ["O", "8j", 0.2476, 0.1447, 0.6639]], "relaxed_in": "r²SCAN+U (U = 1.7 eV on Mn)", "starting_structure": "a calculated one from the Materials Cloud three-dimensional crystals database, as copied in the data set Massive Atomic Diversity"}, "values": {"magnetic_order": "antiferromagnetic", "kind_of_order_is_decided_in_this_method": true, "net_moment_μB_per_formula_unit": 0.0, "site_moments_μB": {"Mn": [3.35, -3.35], "O7": [0.03, -0.03]}, "list_of_orders": [{"order": "the ground state's order (spins opposed in all of the Mn–Mn pairs at 5.27 Å, none at 6.15 Å and all at 8.30 Å)", "energy_meV_per_magnetic_atom": -2.6}, {"order": "spins opposed in all of the Mn–Mn pairs at 5.27 Å, none at 6.15 Å and none at 8.30 Å", "energy_meV_per_magnetic_atom": -2.6}, {"order": "spins opposed in all of the Mn–Mn pairs at 5.27 Å, half at 6.15 Å and half at 8.30 Å", "energy_meV_per_magnetic_atom": -2.6}, {"order": "spins opposed in all of the Mn–Mn pairs at 5.27 Å, all at 6.15 Å and all at 8.30 Å", "energy_meV_per_magnetic_atom": -2.5}, {"order": "parallel spins", "energy_meV_per_magnetic_atom": 0}]}, "ground_state": {"method": "r²SCAN+U", "program": "dft", "energy_above_hull_meV_per_atom": 0}, "notes_on_the_results": {"notes": ["By their coarse meshes of k-points, the list's energies can be several meV off.", "In a separate calculation of its elastic constants at 0 K, a strain lowered the structure's energy, so it came out mechanically unstable. These values are for it undistorted.", "Spins are opposed in all of the Mn–Mn pairs at 5.27 Å and in none at 6.15 Å.", "This is the lowest state found from ten collinear starts. The list's distances and energies, per Mn, are from rougher runs with fewer k-points, on the structure relaxed from parallel spins. With the full k-points, and relaxed only where that promised a gain, this state lies 2.6 meV per Mn below parallel spins. Relaxing this order promised next to no gain, so its structure is the one to which the parallel start relaxed. The list leaves out further states, from −2.5 up.", "The electrons with a U may settle in several states, and this is the lowest that a search found in this cell."]}}